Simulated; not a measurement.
{"formula": "RbLaCdS3", "space_group": "Cmcm", "property": "refractive index and optical absorption", "method": {"name": "r²SCAN+rVV10 by independent particles, moved to HSE06's gap, without excitons, local fields, phonons or spin–orbit coupling", "program": "dft", "known_error": "In our tests on 54 crystals with direct gaps over 1.2 eV, it missed the refractive index measured below the gap by 3% on average, while Abbe numbers were about a quarter too high, and absorption near the edge was often only half the measured."}, "notes": ["r²SCAN+rVV10 misplaces the f levels of La, so the transitions from or to them are unreliable.", "The onsets share the error of HSE06's gap. In our tests on 150 semiconductors to which it gave 1 to 4 eV, HSE06 missed the measured gap by 0.3 eV on average, and was up to about 1 eV too narrow in ionic ones.", "The remaining notes are on the crystal's structure and ground state.", "The gap in r²SCAN+rVV10 is typically 20 to 30% too narrow, by our tests."], "structure": {"cell": {"a": 4.291, "b": 14.435, "c": 11.191}, "sites": [["Rb", "4c", 0, 0.2577, 0.25], ["La", "4a", 0, 0, 0], ["Cd", "4c", 0, 0.5389, 0.25], ["S", "4c", 0, 0.9366, 0.25], ["S", "8f", 0, 0.3731, 0.5592]], "relaxed_in": "r²SCAN+rVV10", "starting_structure": "a calculated one from the Alexandria database"}, "values": {"refractive_index_at_long_wavelengths": 2.17, "electronic_permittivity": 4.69, "refractive_index_at_589_nm": 2.27, "refractive_index_at_589_nm_by_polarisation": {"along a": 2.31, "along b": 2.18, "along c": 2.3}, "birefringence_at_long_wavelengths": 0.11, "birefringence_at_589_nm": 0.128, "abbe_number": 16, "onset_of_direct_absorption_at_1_per_μm_eV": 3.58, "onset_above_band_gap_eV": 0.06, "onset_of_direct_absorption_at_10_per_μm_eV": 4.21, "direct_absorption_at_589_nm_per_μm": 0, "efficiency_of_an_ideal_solar_cell_0.5_μm_thick_by_direct_absorption_percent": 0.9}, "ground_state": {"method": "r²SCAN+rVV10", "program": "dft", "energy_above_hull_meV_per_atom": 32, "magnetic_order": "none"}, "notes_on_the_results": {"notes": ["Every transition is moved up by 0.57 eV, which makes the least direct gap 3.52 eV, as in HSE06. That is also its band gap, to within 0.02 eV.", "The transition across r²SCAN+rVV10's least direct gap, at Γ, is allowed: its Kane energy 2|p|²/m is 2.82 eV, as a mean over polarisations (3.5 along a, 5.0 along b and 0.00 along c). That is summed over the 2 transitions within about 0.03 eV of the lowest.", "Some polarisation reaches 1 per μm at 3.53 eV, and at 3.70 eV all of them do, a spread of 0.16 eV. By axis, it is first reached at 3.58 eV along a, 3.53 eV along b and 3.70 eV along c.", "Up to 11 eV, the mean ε₂, smoothed by 0.1 eV, has peaks of 7.3 at 5.5 eV and 6.0 at 7.1 eV."]}, "run_times": {"this_property": ["HSE06 single point with band energies (12 atoms, 24 k-points, bands at 5 k-points): 18 s on 16 vCPUs (Intel Xeon).", "r²SCAN+rVV10 single point with independent-particle optics (12 atoms, 81 k-points, 144 bands, k·p interpolation between the k-points): 81 s on 4 vCPUs (Intel Xeon).", "r²SCAN+rVV10 single point with independent-particle optics (12 atoms, 81 k-points, 1 k-point for the optics, 51 empty bands): 40 s on 4 vCPUs (Intel Xeon).", "Together these used 13 vCPU-minutes."]}}